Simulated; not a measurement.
{"step": "Ir(EtCp)* + H* → Ir* + EtCpH*", "abbreviations": {"EtCpH": "1-ethylcyclopentadiene, C7H10", "EtCp": "ethylcyclopentadienyl, C7H9"}, "face": "IrAl(110)", "about": "Part of a network of reactions for the thermal atomic layer deposition of IrAl on itself. The slab was cut from the crystal at rev-vdW-DF2's lattice (a = 3.006 Å), and is 6.5 Å thick, with its lowest 50% of atoms held and Al and Ir outermost. In rev-vdW-DF2 it had the lowest surface energy, by only 1 to 3%, of 8 endings of 5 low-index faces that aren't polar, each in its smallest cell, at chemical potentials midway between those of the film's equilibria with its two neighbouring solids. In rev-vdW-DF2's tests of this slab with Cl, CO and an adatom, a finer k-mesh than the energies' moved an energy of adsorption by up to 0.04 eV (2.2%), a wider cell (where the site was the same) by 0.02 eV (1.0%), and more held layers by 0.08 eV (4.1%), where the percentages are of those energies' mean size.", "method": "Plane-wave PAW DFT in our DFT code. rev-vdW-DF2 made the structures and vibrations, from starts that learned potentials proposed, and r²SCAN+rVV10, optB88-vdW and RPBE are single points on those structures. optB88-vdW is close kin to rev-vdW-DF2, so their agreement shows little, and RPBE has no dispersion, so it binds large fragments too weakly. A star marks what is adsorbed. Each fragment is alone in its cell on a clean face, where a film that grows is crowded and rough. Energies are electronic, with no zero-point energy unless they say so. The slab is Al32Ir32, with its lowest 32 atoms held, in a cell of 1.02 nm² by 25 Å, with a dipole correction. Its k-mesh is 2×2 shifted for structures and 3×3 for energies, which are extrapolated from a Gaussian smearing of 0.2 eV. Each energy had a search for lower electronic states. rev-vdW-DF2's also tested for a magnet, and the other methods have spin only where it found one. Wavenumbers are with the slab held still, so by the reduced mass the stretch of a bond to one of its atoms is too low, by up to about half where that atom is much the lighter. Reactants and products are each at their lowest found, and apart, from runs that aren't among those timed here. Atoms count as bonded within 1.22 times the sum of their covalent radii plus 0.1 Å, and hollows of different stacking aren't told apart.", "search": "The learned potential PET-MAD began 64 scans, and refined the lowest. Another learned potential climbed from 32 copies of the lowest tops. DFT tried 1 of the lowest paths, and a lower one may exist. Moves between sites and conformers are taken to be faster than the step. One calculator jumped between all these structures, which is the likely cause of any warning on its trajectory's energy.", "known_errors": ["Against 15 barriers of small molecules on Ru, Rh, Ir and NiAl, derived from measurements (three are those of functionals that match molecular beams, one of them RPBE), the mean absolute error was 0.41 eV (46% of the mean size) in rev-vdW-DF2, 0.50 (55%) in r²SCAN+rVV10, 0.35 (39%) in optB88-vdW and 0.16 (18%) in RPBE. On average rev-vdW-DF2 put the 7 from the gas 0.56 eV (77%) too low, the 5 splittings on the surface 0.29 eV (31%) too low and the 3 recombinations 0.28 eV (22%) too high. In rev-vdW-DF2, 29 differences between them of over 0.2 eV (0.87 on average) were 58% off, and 86% had the right sign. So rev-vdW-DF2 missed our pass mark (0.2 eV and 25%, with differences under 50% off and 85% right in sign). RPBE met it. Trends between faces are barely tested. No measured case had a halogen, a precursor or a large ligand, or was on Mo or a silicide.", "In all 26 whole reactions that were checked against tabulated enthalpies (of metal halides, carbonyls and RuO₄), all four methods put the way from the gaseous precursor to the film too far uphill, by a mean 1.6 to 1.9 eV a molecule (47% to 57% of the mean size). Their spread doesn't show this error, and how it's shared among the steps is unknown.", "A random 162 steps were searched again on PET-MAD alone, about three times as hard and from another seed. In rev-vdW-DF2 its top was over 0.1 eV lower (about 14% of a typical barrier) in 24, and that much higher in 11. Only 10 of the lower ones were converged saddles that lead to the products, and those were at most 0.5 eV lower.", "As a test of the program alone, VASP made r²SCAN+rVV10 single points on the same structures for 1099 steps of smaller fragments without spin. Its barriers differed from our DFT code's by a mean 0.004 eV (0.6% of their mean size), and by at most 0.03."], "outcome": "The top is a saddle that was converged on DFT's forces, with a negative curvature along its mode. DFT relaxations from its two sides gave the structures before and after it. Those could stop at 0.05 eV/Å, so either may be a shelf and no true minimum. It's the highest point of a path of several stages, not all of which DFT followed.", "top_above_the_reactants_eV": {"rev-vdW-DF2": 2.12, "r²SCAN+rVV10": 2.3, "optB88-vdW": 2.12, "RPBE": 2.49, "range": "0.37 eV, 16% of their mean size (0.18 eV without RPBE)"}, "reaction_energy_eV": {"rev-vdW-DF2": 1.03, "r²SCAN+rVV10": 1.12, "optB88-vdW": 1.09, "RPBE": 1.37, "range": "0.34 eV, 30% of their mean size (0.09 eV without RPBE)", "signs": "agree"}, "rates": {"about": "By transition-state theory, at kT/h over the highest in free energy of the top and the two sides, with no tunnelling, diffusion or count of equivalent paths. Where two fragments meet, a constant is per site, and is to be multiplied by both coverages. The adsorbate's atoms vibrate harmonically on a rigid slab, with imaginary modes and those under 50 cm⁻¹ raised to that, which understates the entropy of what is loosely bound.", "°C": [200, 300, 400], "forward": {"rev-vdW-DF2_zero_point_change_to_the_top_eV": -0.06, "rev-vdW-DF2_prefactor_over_the_top_at_300_°C_per_s": "5.1e+11", "log10_rate_constant_per_s": {"rev-vdW-DF2": [-10.2, -6.4, -3.7], "r²SCAN+rVV10": [-12.2, -8.0, -5.1], "optB88-vdW": [-10.3, -6.4, -3.7], "RPBE": [-14.2, -9.7, -6.5], "range": [4.0, 3.3, 2.8], "range_without_RPBE": [2.0, 1.6, 1.4]}}, "backward": {"rev-vdW-DF2_zero_point_change_to_the_top_eV": -0.19, "rev-vdW-DF2_prefactor_over_the_top_at_300_°C_per_s": "1.7e+13", "log10_rate_constant_per_s": {"rev-vdW-DF2": [3.6, 5.4, 6.6], "r²SCAN+rVV10": [2.6, 4.5, 5.9], "optB88-vdW": [4.1, 5.8, 7.0], "RPBE": [3.2, 5.1, 6.4], "range": [1.5, 1.3, 1.1], "range_without_RPBE": [1.5, 1.3, 1.1]}}}, "in_rev-vdW-DF2": {"apart": {"Ir(EtCp)*": "Ir to 2 Al and 2 Ir", "H*": "H to 1 Ir", "Ir*": "Ir to 2 Al and 2 Ir", "EtCpH*": "C to 1 Ir (×4)"}, "along_the_path": {"before": {"eV_against_the_top_on_the_structures_mesh": -0.52, "parting_Ir1–C10_Å": 2.15, "forming_C10–H18_Å": 2.39, "bonded": "Ir to 2 Al and 2 Ir; C to 1 Ir (×2)"}, "top": {"eV_against_the_top_on_the_structures_mesh": 0.0, "parting_Ir1–C10_Å": 2.37, "forming_C10–H18_Å": 1.44, "bonded": "Ir to 2 Al and 2 Ir; C to 1 Ir (×2)"}, "after": {"eV_against_the_top_on_the_structures_mesh": -0.13, "parting_Ir1–C10_Å": 2.88, "forming_C10–H18_Å": 1.16, "bonded": "Ir to 2 Al and 2 Ir; C to 1 Ir (×2)"}}, "at_the_top": {"bonds_to_the_slab_Å": {"Ir1–Al(s)": [2.33, 2.38], "Ir1–Ir(s)": [2.73, 2.79], "C9–Ir(s)": [2.31], "C16–Ir(s)": [2.27]}, "own_bonds_Å": {"C2–C6": 1.53, "C6–C9": 1.52, "Ir1–C10": 2.37, "C9–C10": 1.52, "C10–C12": 1.48, "C12–C14": 1.36, "C9–C16": 1.45, "C14–C16": 1.47, "Ir1–H18": 1.72}, "bader_charge_e": -1.23, "bader_charges_e": {"Ir1": -1.0, "C2": 0.03, "C6": 0.04, "C9": -0.09, "C10": -0.12, "C12": -0.04, "C14": -0.1, "C16": -0.13}, "work_function_eV": {"clean": 5.22, "with_it": 4.3}, "d_band_centre_of_the_bonded_atoms_when_clean_eV": -1.69, "largest_move_of_a_slab_atom_Å": 0.24, "wavenumbers_cm-1": "576i 65 73 81 113 123 136 142 164 188 217 254 301 341 400 545 571 604 697 740 772 796 835 865 895 902 937 974 1008 1011 1033 1079 1112 1179 1197 1275 1294 1323 1343 1358 1414 1443 1445 1491 1544 2872 2927 2929 2942 3010 3011 3014 3097 3115", "structure_Å": "Ir1 0.00 0.00 1.55; C2 -2.60 -2.75 4.29; H3 -1.91 -2.08 4.82; H4 -3.63 -2.49 4.59; H5 -2.40 -3.78 4.64; C6 -2.43 -2.68 2.77; H7 -1.39 -2.94 2.49; H8 -3.08 -3.45 2.32; C9 -2.81 -1.33 2.19; C10 -2.05 -0.12 2.74; H11 -1.34 -0.34 3.56; C12 -3.09 0.87 3.08; H13 -2.87 1.86 3.49; C14 -4.32 0.43 2.68; H15 -5.26 0.96 2.80; C16 -4.20 -0.93 2.12; H17 -4.98 -1.67 2.31; H18 -1.55 0.73 1.69; Al(s) 1.04 1.47 -0.02; Al(s) -0.88 -1.33 -0.14; Ir(s) -1.69 1.34 -0.22; Ir(s) 1.79 -1.13 -0.17; Ir(s) -3.46 -1.17 -0.01"}}, "run_times": ["a search for a fragment's poses with the learned potential PET-MAD (81 atoms): 349 s on 16 vCPUs (AMD EPYC).", "a search for a step's saddles with the learned potential PET-MAD (82 atoms): 2,535 s on 16 vCPUs (Intel Xeon).", "rev-vdW-DF2 search for a saddle and its ends in our DFT code, with the learned potential PET-MAD choosing the steps (82 atoms): 1,239 s on 16 vCPUs (Intel Xeon).", "rev-vdW-DF2 relaxation of a slab in our DFT code (64 atoms): 18 s on 16 vCPUs (AMD EPYC).", "rev-vdW-DF2 single point on a slab in our DFT code, with a search for lower electronic states, 3 runs (64 to 82 atoms): 13 to 169 s each on 16 vCPUs (AMD EPYC).", "r²SCAN+rVV10 single point on a slab in our DFT code, with a search for lower electronic states, 2 runs (64 to 82 atoms): 79 to 111 s each on 16 vCPUs (AMD EPYC).", "optB88-vdW single point on a slab in our DFT code, with a search for lower electronic states, 2 runs (64 to 82 atoms): 30 to 61 s each on 16 vCPUs (AMD EPYC, Intel Xeon).", "RPBE single point on a slab in our DFT code, with a search for lower electronic states, 2 runs (64 to 82 atoms): 19 to 50 s each on 16 vCPUs (AMD EPYC, Intel Xeon).", "searches for saddles and their ends with a learned potential, and not DFT (82 atoms): 33 s on one shared H100.", "rev-vdW-DF2 force constants of an adsorbate by finite differences in our DFT code, 3 runs (82 atoms): 340 to 522 s each on 16 vCPUs (AMD EPYC)."]}